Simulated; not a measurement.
{"formula": "CrHfTaO6", "space_group": "P4_2nm", "property": "altermagnetism and spin splitting", "method": {"name": "r²SCAN+U (U = 1 eV on Cr)", "program": "dft", "known_error": "Its classing of a given order agreed with a second analysis for all 137 antiferromagnets in our tests, so it is as sure as the calculated order and structure."}, "notes": ["These values belong to the calculated collinear order, which may well not be the real one, and another order would have others.", "In the calculated order, spins are opposed in half of the Cr–Cr pairs at 4.71 Å and in half at 5.71 Å. The real crystal's pattern can be another.", "The values leave out spin–orbit coupling.", "The remaining notes are on the crystal's structure and ground state.", "In our tests on oxides, the gap in r²SCAN with a U missed measured ones by 0.5 eV on average, and was about as often too wide as too narrow.", "r²SCAN+U can choose the wrong magnetic order, or give one to a crystal that really has none."], "structure": {"cell": {"a": 4.713, "c": 9.266}, "sites": [["Cr", "2a", 0, 0, 0], ["Hf", "2a", 0, 0, 0.3308], ["Ta", "2a", 0, 0, 0.6659], ["O", "4c", 0.189, 0.189, 0.8325], ["O", "4c", 0.1984, 0.1984, 0.5078], ["O", "4c", 0.2003, 0.2003, 0.162]], "relaxed_in": "r²SCAN+U (U = 1 eV on Cr)", "starting_structure": "a calculated one from the Alexandria database"}, "values": {"is_altermagnet": false, "largest_spin_moment_within_a_sphere_μB": 2.46, "best_other_order_less_best_altermagnet_meV_per_magnetic_atom": -0.9}, "ground_state": {"method": "r²SCAN+U", "program": "dft", "energy_above_hull_meV_per_atom": 23, "magnetic_order": "antiferromagnetic"}, "notes_on_the_results": {"notes": ["It isn't an altermagnet, since a translation takes one spin's atoms to the other's, which makes the two spins' bands the same at every k-point. Of the orders that were searched, the best altermagnet lies 0.9 meV per Cr higher."]}}